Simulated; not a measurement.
{"formula": "AcAlNpO6", "space_group": "P312", "property": "band gap", "method": {"name": "HSE06, without phonons or spin–orbit coupling", "program": "dft", "known_error": "We have no test on such magnets, and in our tests on four magnetic dioxides of actinides HSE06 missed the measured gap by 0.3 eV on average."}, "notes": ["The least direct gap is taken within one spin.", "HSE06's band edges were sought on its k-mesh, at points where the ground state's bands lie at or near their edges, and where its own levels pointed to a narrower gap. So a place that symmetry doesn't fix is usually taken from those bands, and is only rough.", "Spin–orbit coupling, which is left out, splits a partly filled f shell, and may change this gap markedly.", "Coordinates of k are in the reciprocal axes of the conventional cell.", "The remaining notes are on the crystal's structure and ground state.", "A partly filled 5f shell has several states in r²SCAN, and a calculation can end in one that is up to 0.1 eV per atom above the lowest, with another gap and another ranking of the magnetic orders.", "The ground state's moments on neptunium are the spins alone, without the orbital moments that spin–orbit coupling brings. The real moments on neptunium, and their order, may be quite different, or they may vanish.", "r²SCAN puts the filled 5f levels of neptunium too high and the empty ones too low, so the real gap may be much wider than r²SCAN's, as it was by 1.5 to 2 eV in our tests of three dioxides.", "r²SCAN can choose the wrong magnetic order, or give one to a crystal that really has none."], "caution": "The crystal's structure or ground state is in some doubt; see the notes after the results.", "structure": {"cell": {"a": 5.276, "c": 5.418}, "sites": [["Al", "1a", 0, 0, 0], ["Ac", "1d", "1/3", "2/3", 0.5], ["Np", "1e", "2/3", "1/3", 0], ["O", "6l", 0.3145, 0.028, 0.2022]], "relaxed_in": "r²SCAN", "starting_structure": "a calculated one from the Alexandria database"}, "values": {"band_gap_eV": 3.57, "gap_type": "indirect", "valence_top_at": "Γ", "conduction_bottom_at": "near k = (0.17, 0.12, 0)", "least_direct_gap_eV": 3.69, "least_direct_gap_at": "Γ", "band_gap_with_spin_orbit_eV": null}, "ground_state": {"method": "r²SCAN", "program": "dft", "energy_above_hull_meV_per_atom": 1, "band_gap_eV": 2.02, "band_gap_with_spin_orbit_eV": 1.76, "magnetic_order": "ferromagnetic", "kind_of_order_is_decided_in_this_method": false}, "notes_on_the_results": {"notes": ["Both edges belong to the majority spin.", "HSE06 with spin–orbit coupling isn't set up here for magnets. The change that the coupling makes in r²SCAN would leave a gap of 3.31 eV, but what it does to this partly filled shell there needn't hold in HSE06.", "The remaining notes are on the crystal's structure and ground state.", "The magnetic order is undecided, since the lowest states are too close to rank with confidence.", "The gap depends on the order: in r²SCAN and on the same k-points, another state, with opposed spins and no net moment, has a gap that is 0.10 eV wider."]}, "run_times": {"this_property": ["HSE06 single point with band energies, 2 runs (9 atoms, 4×4×4 k-mesh, bands at 1 k-point, spin-polarised): 62 to 93 s each on 16 vCPUs.", "PBEsol+U single point, 2 runs (9 atoms, 3×3×3 k-mesh, spin-polarised): 5 to 9 s each on 4 vCPUs (Intel Xeon).", "PBEsol+U search for the lowest filling of the orbitals (9 atoms, 3×3×3 k-mesh, spin-polarised, light settings): 60 s on 4 vCPUs (Intel Xeon).", "Together these used 46 vCPU-minutes."]}}